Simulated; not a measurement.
{"formula": "Y2PdPt3Si4", "space_group": "P-4m2", "property": "Bader charges", "method": {"name": "r²SCAN, with Bader's analysis of the density", "program": "our DFT code", "known_error": "In our tests on over 100 crystals, our DFT code's and VASP's mean charges of an element differed by 0.01 e in the median, and by about 0.3 e at most, in perchlorates, where our DFT code's match a calculation with all the electrons."}, "notes": ["Sites are numbered by element in the order of the structure's list, and are given only where an element's atoms differ by 0.05 e or more.", "A Bader charge is not an oxidation state: in a salt it's usually smaller, and in an alloy it also counts how the atoms share the space.", "Our own script averages the atoms' charges, and gives any maximum of the density on a bond between two like atoms of a non-metal or metalloid to those atoms.", "Electrons between the atoms, as in an electride, count as an atom's unless the density has a maximum there.", "The values leave out spin–orbit coupling."], "structure": {"cell": {"a": 4.168, "c": 9.862}, "sites": [["Y", "2g", 0, 0.5, 0.2526], ["Pd", "1a", 0, 0, 0], ["Pt", "1b", 0.5, 0.5, 0], ["Pt", "2g", 0, 0.5, 0.6244], ["Si", "1c", 0.5, 0.5, 0.5], ["Si", "1d", 0, 0, 0.5], ["Si", "2g", 0, 0.5, 0.8669]], "relaxed_in": "r²SCAN", "starting_structure": "a calculated one from the Alexandria database"}, "values": {"mean_charges_e": {"Y": 1.8, "Pd": -0.77, "Pt": -2.09, "Si": 0.86}, "charges_of_unlike_sites_e": {"Pt1": -1.49, "Pt2": -2.39, "Si1": 1.08, "Si2": 1.09, "Si3": 0.63}, "mean_basin_volumes_Å3": {"Y": 14.9, "Pd": 18.7, "Pt": 24.8, "Si": 12.1}}, "ground_state": {"method": "r²SCAN", "program": "our DFT code", "energy_above_hull_meV_per_atom": 0, "magnetic_order": "none"}, "run_times": {"this_property": ["Our DFT code, r²SCAN single point with Bader charges (10 atoms, 576 k-points): 48 s on 4 vCPUs (AMD EPYC)."]}}